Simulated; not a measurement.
{"formula": "Ni2TiO4", "space_group": "Fd-3m", "property": "magnetic ground state among collinear orders", "method": {"name": "r²SCAN+U (U = 2.4 eV on Ni and 1.4 eV on Ti)", "program": "dft", "known_error": "On oxides and halides with a U in our tests, it told rightly whether a magnet has a net moment or is an antiferromagnet in 158 of 184, missed measured ordered moments by 0.3 μB on average, and gave an order to 10 of 11 that really have none."}, "notes": ["The moments are spins alone, and a site's is that within a sphere whose radius is about 0.4 of its atom's shortest bond.", "In our tests on oxides of divalent Mn or Ni, the gap in r²SCAN with a U was mostly too narrow, by up to 1.8 eV."], "caution": "Some of these results are doubtful; see the notes after them.", "values": {"magnetic_order": "ferromagnetic", "kind_of_order_is_decided_in_this_method": true, "net_moment_μB_per_formula_unit": 4.0, "magnetisation_T": 0.64, "site_moments_μB": {"Ni": 1.69, "Ti": 0.08, "O": 0.09}, "list_of_orders": [{"order": "parallel spins", "energy_meV_per_magnetic_atom": 0}, {"order": "spins opposed in 1/3 of the Ni–Ni pairs at 2.95 Å and 2/3 at 5.91 Å", "energy_meV_per_magnetic_atom": 0.6}, {"order": "spins opposed in half of the Ni–Ni pairs at 2.95 Å and 2/3 at 5.91 Å", "energy_meV_per_magnetic_atom": 1.3}, {"order": "spins opposed in 2/3 of the Ni–Ni pairs at 2.95 Å and 2/3 at 5.91 Å", "energy_meV_per_magnetic_atom": 2.1}]}, "structure": {"origin_choice": 2, "cell": {"a": 8.352}, "sites": [["Ni", "16c", 0, 0, 0], ["Ti", "8b", 0.375, 0.375, 0.375], ["O", "32e", 0.2477, 0.2477, 0.2477]], "relaxed_in": "r²SCAN+U (U = 2.4 eV on Ni and 1.4 eV on Ti)", "starting_structure": "a calculated one from the Alexandria database"}, "ground_state": {"method": "r²SCAN+U", "program": "dft", "energy_above_hull_meV_per_atom": 3}, "notes_on_the_results": {"notes": ["By their coarse meshes of k-points, the list's energies can be several meV off.", "This is the lowest state found from seven collinear starts. The list's distances and energies, per Ni, are from rougher runs with fewer k-points, on the structure relaxed from parallel spins. With the full k-points, and relaxed only where that promised a gain, the best other state lies 0.7 meV per Ni higher. The list leaves out further states, from +3.2 up."]}}